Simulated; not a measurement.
{"material": "P6₃mc MoN(11-20) on P6₃/mmc Cr₂AlC(0001)", "family": "joints between two conductors", "design": {"substrate": "Cr2AlC", "film": "MoN", "fit": 1}, "method": "One abrupt interface between two stoichiometric slabs in vacuum, at 0 K, with the film strained to the substrate. Each crystal was relaxed beforehand in r²SCAN+rVV10 in VASP. The learned potential PET-MAD ranked its faces and endings, and with D3 chose the arrangement, and but for a ferromagnet set the film's thinning and inner displacements and each slab's far face, which DFT holds as they are. r²SCAN+rVV10 in our DFT code (PAW, 480 eV, dipole correction) relaxed up to 6 Å on each side of the interface, and the same atoms of each slab alone, for up to three pairs of endings. The values are those of the pair with the highest work of separation less what its two cuts cost in the potential.", "check_against_measurements": {"summary": "The works were compared with published values for 30 pairs. The 6 pairs of solid elements, whose values rest on estimated surface energies, were 0.27 J/m² off (root mean square), but the 24 of a metal on a carbide, nitride or boride, mostly measured as liquid drops and then raised by 28% (the median by which the solid metals' calculated surface energies exceed their liquids' measured surface tensions), were 1.3 J/m² too high on average, and their differences hardly beat predicting none (1.15 against 1.26 J/m²). The work functions of 41 faces, nearly all of elements, were 0.31 eV off, and 0.11 eV too low on average. Works between other compounds, and the distance, are unchecked. About a fifth of the library was added after this comparison: most of its magnets, ordered alloys and semimetals, every crystal of over 24 atoms, and those with Pr, Nd or a noble gas.", "properties": {"work of separation": {"bar": "missed, with an error in a change of 1.18 J/m², against a bar of 0.45 and 1.44 for predicting no change", "least_change_taken_as_resolved": "1.45 J/m²"}, "contact potential": {"bar": "missed, with an error in a change of 0.41 eV, against a bar of 0.30 and 0.82 for predicting no change", "least_change_taken_as_resolved": "0.45 eV"}}}, "known_limit": "Where a line on other endings gives only their values, their warnings weren't printed. Such an ending may have a field, charge in its bands, next to no gap or rearranged atoms, as about half of those in a test of junctions did.", "warnings": ["Nothing tests whether the two crystals would react, or whether this interface could be grown. Other faces, endings or oxygen contents can give very different values."], "substrate": {"formula": "Cr2AlC", "space_group": "P6_3/mmc", "lattice_lengths_A": [2.824, 2.824, 12.603], "face": "(0001)", "cells_in_the_ending": 1, "outer_planes_before_relaxing": "Cr, C at 1.1 Å, Cr at 2.1 Å", "bare_work_function_eV": 4.73}, "film": {"formula": "MoN", "space_group": "P6_3mc", "lattice_lengths_A": [5.733, 5.733, 5.637], "face": "(11-20)", "cells_in_the_ending": 1, "outer_planes_before_relaxing": "Mo₄N₄, Mo₄N₄ at 1.4 Å, Mo₄N₄ at 2.9 Å", "bare_work_function_eV": 4.03}, "fit": "1 cell of MoN(11-20) on 8 of Cr₂AlC(0001), with [0001] along [11-20], in 55.3 Å² and 144 atoms; the film is strained by +0.2% and −1.5% in the plane and +0.7% along its normal", "values": {"work_of_separation_J_per_m2": 4.67, "shortest_distance_across_A": 2.02, "contact_potential_eV": -0.7}, "standard_errors": {"work_of_separation_J_per_m2": 0.02, "contact_potential_eV": 0.01, "shortest_distance_across_A": 0.01}, "definitions": {"work_of_separation_J_per_m2": "The energy to part the interface into two relaxed slabs, with the film still strained.", "shortest_distance_across_A": "The shortest distance between an atom of the substrate and one of the film.", "contact_potential_eV": "The film's work function less the substrate's, on the bare faces that join.", "standard_errors": "Rough allowances for tied endings, a field in a slab or charge in r²SCAN's bands. They aren't statistical, and leave out the method's own error."}, "search": ["the learned potential PET-MAD, with D3's dispersion, relaxed 96 placings of 6 pairs of endings, and has a work of separation of 4.74 J/m² for this one", "Cr₂AlC ends, before relaxing and in one cell of its face, in Cr, C at 1.1 Å, Cr at 2.1 Å", "MoN ends, before relaxing and in one cell of its face, in Mo₄N₄, Mo₄N₄ at 1.4 Å, Mo₄N₄ at 2.9 Å"], "other_endings": ["in the same DFT with MoN ending in Mo₄N₄, Mo₄N₄ at 1.5 Å, Mo₄N₄ at 3.0 Å, which ranks 0.03 J/m² behind: contact potential −0.73 eV and work of separation 4.64 J/m²", "in the same DFT with MoN ending in Mo₂N₂, Mo₄N₄ at 1.5 Å, Mo₄N₄ at 3.0 Å, which ranks 0.90 J/m² behind: contact potential −0.45 eV and work of separation 3.83 J/m²", "another pair of endings ties with the first, in this ranking or in the potential's alone, so its values could have come first"], "bonding": "shortest distance across 2.02 Å (N–Cr, the film's atom first); contacts within 1.17 times their covalent radii and 0.7 Å of both atoms' shortest: N–Cr 10.9 per nm² at 2.02–2.16 Å, Mo–Cr 21.7 per nm² at 2.56–2.68 Å", "structure": {"cell_A": [[5.648, 0.0, 0.0], [0.0, 9.783, 0.0], [0.0, 0.0, 38.4]], "symbols": "Al Cr C Cr Al Cr C Cr Al Cr C Cr Al Cr C Cr Al Cr C Cr Al Cr C Cr Al Cr C Cr Al Cr C Cr Al Cr C Cr Al Cr C Cr Al Cr C Cr Al Cr C Cr Al Cr C Cr Al Cr C Cr Al Cr C Cr Al Cr C Cr Mo Mo N N N N Mo Mo Mo Mo Mo Mo N N N N Mo Mo N N N N Mo Mo Mo Mo Mo Mo N N N N Mo Mo N N N N Mo Mo Mo Mo Mo Mo N N N N Mo Mo N N N N Mo Mo Mo Mo Mo Mo N N N N Mo Mo N N N N Mo Mo Mo Mo Mo Mo N N N N", "substrate_atoms": 64, "positions_from_the_learned_potential_A": [[5.64, 1.64, 6.5], [1.41, 0.82, 8.68], [5.65, 0.0, 9.74], [0.0, 1.63, 10.82], [1.42, 0.81, 12.9], [0.01, 1.56, 15.0], [0.02, 0.01, 16.11], [1.31, 0.92, 17.48], [2.82, 1.64, 6.5], [4.24, 0.82, 8.68], [2.82, 0.0, 9.74], [2.83, 1.63, 10.82], [4.23, 0.81, 12.9], [2.82, 1.57, 15.02], [2.8, 0.04, 16.23], [4.29, 0.87, 17.32], [1.41, 4.08, 6.5], [2.82, 3.26, 8.68], [1.41, 2.45, 9.74], [1.41, 4.08, 10.82], [2.82, 3.26, 12.92], [1.45, 4.13, 15.05], [1.41, 2.41, 16.02], [2.84, 3.19, 17.08], [5.64, 6.53, 6.5], [1.41, 5.71, 8.68], [5.65, 4.9, 9.74], [0.0, 6.52, 10.82], [1.41, 5.7, 12.9], [5.64, 6.45, 15.0], [5.63, 4.91, 16.11], [1.35, 5.75, 17.31], [4.23, 4.08, 6.5], [5.65, 3.26, 8.68], [4.24, 2.45, 9.74], [4.24, 4.08, 10.82], [0.0, 3.27, 12.92], [4.2, 4.13, 15.04], [4.25, 2.41, 16.0], [0.0, 3.24, 16.98], [2.82, 6.53, 6.5], [4.24, 5.71, 8.68], [2.82, 4.9, 9.74], [2.83, 6.52, 10.82], [4.23, 5.7, 12.9], [2.83, 6.46, 15.02], [2.84, 4.93, 16.23], [4.31, 5.83, 17.5], [1.41, 8.97, 6.5], [2.82, 8.16, 8.68], [1.41, 7.34, 9.74], [1.41, 8.97, 10.82], [2.83, 8.15, 12.92], [1.46, 9.02, 15.04], [1.4, 7.3, 16.0], [2.81, 8.08, 17.08], [4.23, 8.97, 6.5], [5.65, 8.16, 8.68], [4.24, 7.34, 9.74], [4.24, 8.97, 10.82], [5.64, 8.16, 12.92], [4.2, 9.02, 15.05], [4.23, 7.3, 16.02], [5.65, 8.13, 16.98], [4.24, 1.2, 31.7], [1.42, 6.09, 31.7], [5.64, 7.62, 31.9], [2.86, 9.5, 31.88], [0.02, 2.74, 31.9], [2.8, 4.6, 31.89], [4.24, 6.15, 31.67], [1.42, 1.26, 31.67], [4.24, 3.67, 30.76], [1.42, 3.65, 30.43], [1.42, 8.56, 30.76], [4.24, 8.54, 30.43], [2.78, 6.95, 30.45], [0.01, 0.39, 30.46], [2.88, 2.05, 30.45], [0.0, 5.28, 30.46], [4.25, 6.17, 29.06], [1.41, 1.28, 29.06], [5.58, 2.87, 29.07], [2.92, 4.45, 29.05], [0.08, 7.76, 29.07], [2.74, 9.34, 29.05], [4.23, 1.19, 28.94], [1.43, 6.08, 28.94], [4.26, 8.6, 27.73], [1.44, 8.44, 27.52], [1.4, 3.71, 27.72], [4.22, 3.55, 27.52], [2.73, 1.99, 27.57], [5.55, 5.29, 27.6], [2.93, 6.89, 27.57], [0.11, 0.4, 27.6], [4.26, 1.21, 26.29], [1.41, 6.09, 26.29], [5.6, 7.72, 26.16], [2.88, 9.33, 26.16], [0.06, 2.83, 26.15], [2.77, 4.44, 26.15], [4.24, 6.08, 26.01], [1.44, 1.17, 26.01], [4.24, 3.74, 24.79], [1.41, 3.53, 24.63], [1.41, 8.65, 24.78], [4.23, 8.41, 24.63], [2.7, 6.88, 24.7], [5.52, 0.39, 24.72], [2.95, 1.99, 24.7], [0.12, 5.29, 24.71], [4.25, 6.1, 23.38], [1.4, 1.2, 23.38], [5.59, 2.82, 23.29], [2.87, 4.43, 23.27], [0.07, 7.72, 23.29], [2.79, 9.32, 23.27], [4.23, 1.16, 23.12], [1.43, 6.05, 23.12], [4.26, 8.59, 21.91], [1.44, 8.4, 21.82], [1.39, 3.7, 21.91], [4.21, 3.5, 21.82], [2.71, 1.96, 21.8], [5.54, 5.26, 21.81], [2.94, 6.85, 21.8], [0.11, 0.36, 21.81], [4.25, 1.16, 20.44], [1.41, 6.05, 20.44], [5.61, 7.63, 20.45], [2.83, 9.33, 20.4], [0.05, 2.75, 20.45], [2.82, 4.44, 20.41], [4.22, 6.03, 20.2], [1.44, 1.14, 20.2], [4.31, 3.63, 19.15], [1.42, 3.53, 19.11], [1.35, 8.53, 19.15], [4.23, 8.42, 19.11], [2.76, 6.8, 18.77], [5.58, 0.34, 18.92], [2.89, 1.91, 18.77], [0.08, 5.24, 18.92]], "relaxed_positions_A": [[5.64, 1.64, 6.5], [1.41, 0.82, 8.68], [5.65, 0.0, 9.74], [0.0, 1.63, 10.82], [1.43, 0.8, 12.89], [0.01, 1.58, 14.96], [0.0, -0.04, 16.02], [1.32, 0.77, 17.21], [2.82, 1.64, 6.5], [4.24, 0.82, 8.68], [2.82, 0.0, 9.74], [2.83, 1.63, 10.82], [4.22, 0.8, 12.89], [2.82, 1.57, 15.04], [2.82, -0.01, 16.12], [4.33, 0.76, 17.17], [1.41, 4.08, 6.5], [2.82, 3.26, 8.68], [1.41, 2.45, 9.74], [1.41, 4.08, 10.82], [2.82, 3.23, 12.89], [1.46, 4.05, 14.99], [1.42, 2.39, 16.05], [2.84, 3.22, 17.16], [5.64, 6.53, 6.5], [1.41, 5.71, 8.68], [5.65, 4.9, 9.74], [0.0, 6.52, 10.82], [1.43, 5.69, 12.89], [5.64, 6.48, 14.96], [5.65, 4.85, 16.02], [1.33, 5.65, 17.17], [4.23, 4.08, 6.5], [5.65, 3.26, 8.68], [4.24, 2.45, 9.74], [4.24, 4.08, 10.82], [0.01, 3.26, 12.9], [4.2, 4.05, 14.98], [4.24, 2.39, 16.03], [0.01, 3.23, 16.98], [2.82, 6.53, 6.5], [4.24, 5.71, 8.68], [2.82, 4.9, 9.74], [2.83, 6.52, 10.82], [4.22, 5.69, 12.89], [2.83, 6.46, 15.04], [2.83, 4.88, 16.12], [4.33, 5.66, 17.21], [1.41, 8.97, 6.5], [2.82, 8.16, 8.68], [1.41, 7.34, 9.74], [1.41, 8.97, 10.82], [2.83, 8.12, 12.89], [1.45, 8.94, 14.98], [1.41, 7.29, 16.03], [2.81, 8.11, 17.16], [4.23, 8.97, 6.5], [5.65, 8.16, 8.68], [4.24, 7.34, 9.74], [4.24, 8.97, 10.82], [5.64, 8.15, 12.9], [4.19, 8.94, 14.99], [4.23, 7.28, 16.05], [5.64, 8.12, 16.98], [4.24, 1.49, 31.73], [1.42, 6.38, 31.73], [5.63, 7.91, 31.92], [2.85, 9.79, 31.91], [0.02, 3.03, 31.92], [2.8, 4.89, 31.91], [4.24, 6.44, 31.69], [1.42, 1.55, 31.69], [4.24, 3.96, 30.79], [1.42, 3.94, 30.46], [1.42, 8.85, 30.79], [4.24, 8.83, 30.46], [2.78, 7.24, 30.47], [0.01, 0.68, 30.49], [2.88, 2.34, 30.47], [-0.0, 5.57, 30.49], [4.25, 6.46, 29.09], [1.41, 1.57, 29.08], [5.58, 3.16, 29.1], [2.92, 4.74, 29.08], [0.08, 8.06, 29.1], [2.73, 9.63, 29.08], [4.23, 1.48, 28.97], [1.43, 6.37, 28.97], [4.26, 8.89, 27.76], [1.44, 8.73, 27.54], [1.4, 4.0, 27.75], [4.22, 3.84, 27.54], [2.73, 2.29, 27.6], [5.54, 5.58, 27.63], [2.93, 7.18, 27.6], [0.11, 0.69, 27.63], [4.26, 1.5, 26.32], [1.41, 6.38, 26.32], [5.6, 8.02, 26.18], [2.88, 9.62, 26.18], [0.06, 3.12, 26.17], [2.77, 4.73, 26.17], [4.23, 6.37, 26.04], [1.44, 1.46, 26.04], [4.24, 4.03, 24.82], [1.41, 3.82, 24.65], [1.4, 8.94, 24.81], [4.23, 8.7, 24.66], [2.7, 7.17, 24.73], [5.52, 0.68, 24.74], [2.95, 2.28, 24.73], [0.12, 5.58, 24.74], [4.23, 6.36, 23.39], [1.42, 1.47, 23.39], [5.61, 3.12, 23.32], [2.85, 4.74, 23.32], [0.04, 8.01, 23.32], [2.8, 9.63, 23.32], [4.24, 1.48, 23.13], [1.41, 6.36, 23.13], [4.24, 8.89, 21.93], [1.42, 8.73, 21.88], [1.41, 4.0, 21.93], [4.23, 3.84, 21.88], [2.71, 2.27, 21.82], [5.55, 5.55, 21.81], [2.93, 7.16, 21.82], [0.1, 0.66, 21.81], [4.24, 1.47, 20.48], [1.41, 6.36, 20.48], [5.61, 7.97, 20.47], [2.81, 9.65, 20.48], [0.04, 3.08, 20.47], [2.84, 4.76, 20.48], [4.22, 6.35, 20.19], [1.43, 1.45, 20.19], [4.29, 3.98, 19.16], [1.39, 3.92, 19.15], [1.36, 8.87, 19.16], [4.26, 8.8, 19.15], [2.75, 7.26, 18.98], [5.57, 0.69, 18.85], [2.9, 2.37, 18.98], [0.08, 5.58, 18.84]], "largest_force_eV_per_A": 0.057}, "run_times": ["structure search with the learned potential PET-MAD and D3 (144 atoms): 424 s on 16 vCPUs (Intel Xeon).", "r²SCAN+rVV10 relaxation of a slab in our DFT code, 7 runs (64 to 144 atoms): 124 to 1,231 s each on 16 vCPUs (AMD EPYC, Intel Xeon).", "r²SCAN+rVV10 single point of a slab in our DFT code, 7 runs (64 to 144 atoms): 64 to 364 s each on 16 vCPUs (AMD EPYC, Intel Xeon)."]}